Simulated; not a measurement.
{"formula": "NiRuGe", "space_group": "Cm", "property": "band gap", "method": {"name": "HSE06, without phonons or spin–orbit coupling", "program": "dft", "known_error": "In our tests HSE06 closed several narrow gaps, of up to 0.3 eV, and an optical one of 0.75 eV. A zero can also be false where the real crystal has a lower symmetry."}, "values": {"band_gap_eV": 0.0}, "structure": {"cell": {"a": 7.813, "b": 3.848, "c": 5.159, "beta": 99.07}, "sites": [["Ni", "2a", 0, 0, 0], ["Ni", "2a", 0.3192, 0, 0.1571], ["Ru", "2a", 0.3625, 0, 0.6746], ["Ru", "2a", 0.6434, 0, 0.3679], ["Ge", "2a", 0.6801, 0, 0.8831], ["Ge", "2a", 0.9717, 0, 0.4552]], "relaxed_in": "r²SCAN", "starting_structure": "a calculated one from the Alexandria database"}, "ground_state": {"method": "r²SCAN", "program": "dft", "energy_above_hull_meV_per_atom": 88, "band_gap_eV": 0.0, "magnetic_order": "none"}, "run_times": {"this_property": ["HSE06 single point with band energies (6 atoms, 245 k-points, bands at 13 k-points): 26 s on 16 vCPUs (AMD EPYC)."]}}